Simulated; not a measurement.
{"series": "ZrF4* + H* → ZrF3* + HF*, on the clean faces of conductors", "what_changes": "the face", "about": "These values are gathered from the members' own records, and the series may have further members that aren't given here. A pair of members is compared in the methods that have both. The methods disagree on it if two put it in opposite orders, each by more than any stated margin, and it's otherwise too close to tell if one is within that margin. Signs are counted likewise. A percentage is null where the mean size is within the margin. Agreement between methods doesn't show that they're right.", "quantities": [{"quantity": "the reaction's energy, in eV", "methods_and_checks": ["Plane-wave PAW DFT. rev-vdW-DF2 made the structures and vibrations, from starts that learned potentials proposed, and r²SCAN+rVV10, optB88-vdW and RPBE are single points on those structures. optB88-vdW is close kin to rev-vdW-DF2, so their agreement shows little, and RPBE has no dispersion, so it binds large fragments too weakly. A star marks what is adsorbed. Each fragment is alone in its cell on a clean face, where a film that grows is crowded and rough. Energies are electronic, with no zero-point energy unless they say so. Against 9 binding energies of H, O and small molecules on Ru, Rh and Ir, derived from measurements, the mean absolute error was 0.33 eV (29% of the mean size) in rev-vdW-DF2, 0.49 (43%) in r²SCAN+rVV10, 0.33 (29%) in optB88-vdW and 0.29 (25%) in RPBE. In rev-vdW-DF2, all of them were too strong. RPBE's error is mostly that of NH₃ and two alkanes, which it binds too weakly or not at all. In rev-vdW-DF2, 7 differences between them of over 0.2 eV (0.61 on average) were 25% off, and 100% had the right sign. So rev-vdW-DF2 missed our pass mark (0.2 eV and 25%, with differences under 50% off and 85% right in sign). Trends between faces are barely tested. No measured case had a halogen, a precursor or a large ligand, or was on Mo or a compound. In all 26 whole reactions that were checked against tabulated enthalpies (of metal halides, carbonyls and RuO₄), all four methods put the way from the gaseous precursor to the film too far uphill, by a mean 1.6 to 1.9 eV a molecule (47% to 57% of the mean size). Their spread doesn't show this error, and how it's shared among the steps is unknown."], "members": [{"member": "D0₂₃-ZrAl₃(110)", "rev-vdW-DF2": 2.61, "r²SCAN+rVV10": 2.78, "optB88-vdW": 2.72, "RPBE": 2.24}, {"member": "ZrSi₂(021)", "rev-vdW-DF2": 1.41, "r²SCAN+rVV10": 1.54, "optB88-vdW": 1.5, "RPBE": 1.15}]}, {"quantity": "the barrier, as the rise from the reactants to the highest of them, the top and the products, in eV"}]}